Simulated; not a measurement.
{"formula": "LaY3", "space_group": "R-3m", "property": "Bader charges", "method": {"name": "r²SCAN, with Bader's analysis of the density", "program": "our DFT code", "known_error": "In our tests on over 100 crystals, our DFT code's and VASP's mean charges of an element differed by 0.01 e in the median, and by about 0.3 e at most, in perchlorates, where our DFT code's match a calculation with all the electrons."}, "notes": ["Sites are numbered by element in the order of the structure's list, and are given only where an element's atoms differ by 0.05 e or more.", "A Bader charge is not an oxidation state: in a salt it's usually smaller, and in an alloy it also counts how the atoms share the space.", "Our own script averages the atoms' charges, and gives any maximum of the density on a bond between two like atoms of a non-metal or metalloid to those atoms.", "Electrons between the atoms, as in an electride, count as an atom's unless the density has a maximum there.", "The remaining notes are on the crystal's structure and ground state.", "r²SCAN can give a metal moments that are too large, or that the real one lacks, and can choose the wrong order."], "structure": {"cell": {"a": 7.38, "c": 26.708}, "sites": [["La", "3a", 0, 0, 0], ["La", "6c", 0, 0, 0.2215], ["Y", "9e", 0.5, 0, 0], ["Y", "18h", 0.1647, 0.8353, 0.5563]], "relaxed_in": "r²SCAN", "starting_structure": "a calculated one from the Alexandria database"}, "values": {"mean_charges_e": {"La": 0.01, "Y": 0.02}, "charges_of_unlike_sites_e": {"La1": 0.07, "La2": -0.02, "Y1": 0.21, "Y2": -0.08}, "mean_basin_volumes_Å3": {"La": 37.3, "Y": 34.0}, "electrons_outside_the_atoms_per_formula_unit": 0.06}, "ground_state": {"method": "r²SCAN", "program": "our DFT code", "energy_above_hull_meV_per_atom": 23, "magnetic_order": "antiferromagnetic"}, "notes_on_the_results": {"notes": ["The density has maxima away from the nuclei, whose 0.06 electrons per formula unit belong to no atom."]}, "run_times": {"this_property": ["Our DFT code, r²SCAN single point with Bader charges, 2 runs (12 atoms, 245 k-points, spin-polarised): 5.4 to 13 min each on 16 vCPUs (Intel Xeon)."]}}